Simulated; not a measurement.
{"formula": "CaSn3S4", "space_group": "Pm", "property": "band gap", "method": {"name": "HSE06, without phonons or spin–orbit coupling, but for the values that name the coupling", "program": "dft"}, "notes": ["HSE06's band edges were sought on its k-mesh, at points where the ground state's bands lie at or near their edges, and where its own levels pointed to a narrower gap. So a place that symmetry doesn't fix is usually taken from those bands, and is only rough.", "The change that spin–orbit coupling makes to the gap is from HSE06 made self-consistent with it.", "In our tests on 16 gaps under 4 eV, HSE06 with the coupling was 0.2 eV narrower than measured on average, and it can be 1 eV narrower in an ionic crystal.", "Coordinates of k are in the reciprocal axes of the conventional cell."], "structure": {"cell": {"a": 4.204, "b": 4.015, "c": 11.444, "beta": 95.91}, "sites": [["Ca", "1a", 0, 0, 0], ["Sn", "1a", 0.1316, 0, 0.5137], ["Sn", "1b", 0.4754, 0.5, 0.745], ["Sn", "1b", 0.6082, 0.5, 0.2507], ["S", "1a", 0.1772, 0, 0.2558], ["S", "1a", 0.8878, 0, 0.7561], ["S", "1b", 0.4915, 0.5, 0.9761], ["S", "1b", 0.7225, 0.5, 0.4786]], "relaxed_in": "r²SCAN+rVV10", "starting_structure": "a calculated one from the Open Quantum Materials Database"}, "values": {"band_gap_eV": 0.75, "gap_type": "indirect", "valence_top_at": "near k = (0.47, 0, −0.3)", "conduction_bottom_at": "near k = (0, 0.4, 0)", "least_direct_gap_eV": 0.91, "least_direct_gap_at": "near k = (0.47, 0, −0.3)", "band_gap_with_spin_orbit_eV": 0.7, "least_direct_gap_with_spin_orbit_eV": 0.84}, "ground_state": {"method": "r²SCAN+rVV10", "program": "dft", "energy_above_hull_meV_per_atom": 56, "band_gap_eV": 0.57, "band_gap_with_spin_orbit_eV": 0.51, "magnetic_order": "none"}, "notes_on_the_results": {"on_the_method": {"known_error": "In our tests on 27 semiconductors to which it gave under 1 eV, HSE06 missed the measured gap by 0.2 eV on average."}}, "run_times": {"this_property": ["HSE06 single point with band energies, 2 runs (8 atoms): 11 s (18 k-points, bands at 2 k-points) and 30 s (105 k-points, bands at 8 k-points) on 16 vCPUs (AMD EPYC).", "HSE06+SOC single point with band energies (8 atoms, 18 k-points, bands at 2 k-points): 1.9 min on 16 vCPUs (Intel Xeon).", "Together these used 42 vCPU-minutes."]}}